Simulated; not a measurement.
{"formula": "MgZr3Al", "space_group": "Cmcm", "property": "plasma frequency and Fermi velocity", "method": {"name": "r²SCAN", "program": "The DFT code and BoltzTraP2 26.3.1", "known_error": "In our tests on 28 metals, its plasma frequencies missed the measured ones by 13% in the median and were mostly too high, most of all in the magnets Fe and FeSn, at 1.7 and 2.6 times the measured."}, "notes": ["BoltzTraP2 interpolated the bands from 1120 irreducible k-points. The sums over the Fermi surface are at 300 K, without spin–orbit coupling. The plasma frequency is Drude's, unscreened. All electrons are taken to have one mean free path λ, which isn't calculated. Correlations that make electrons heavier are left out."], "structure": {"cell": {"a": 4.951, "b": 14.543, "c": 5.965}, "sites": [["Mg", "4c", 0, 0.0017, 0.25], ["Zr", "4c", 0, 0.7927, 0.25], ["Zr", "8f", 0, 0.3866, 0.0062], ["Al", "4c", 0, 0.1959, 0.25]], "relaxed_in": "r²SCAN", "starting_structure": "a calculated one from the Alexandria database"}, "values": {"plasma_frequency_eV": 2.2, "rms_fermi_velocity_1e5_m_per_s": 2.38, "resistivity_times_mean_free_path_1e-16_ohm_m2": 26.4, "lowest_plasma_frequency_eV": 1.54, "highest_plasma_frequency_eV": 2.7, "resistivity_times_mean_free_path_along_best_axis_1e-16_ohm_m2": 17.3, "resistivity_times_mean_free_path_along_worst_axis_1e-16_ohm_m2": 50.1}, "ground_state": {"method": "r²SCAN", "program": "dft", "energy_above_hull_meV_per_atom": 86, "magnetic_order": "none"}, "notes_on_the_results": {"notes": ["The plasma frequency is 2.70 eV along a, 2.21 along c and 1.54 along b, with a root mean square of 2.20. On their own k-mesh, these sums have 0.70 states per eV and atom at the Fermi level.", "The resistivity times λ is 17.3 × 10⁻¹⁶ Ω m² along a, 27.9 along c and 50.1 along b, with a harmonic mean of 26.4."]}, "run_times": {"this_property": ["r²SCAN single point with band energies, 7 runs (10 atoms, 200 k-points): from 8 s (bands at 70 k-points) to 25 s (bands at 1,120 k-points) on 16 vCPUs, summing to 92 s.", "BoltzTraP2, band interpolation and Boltzmann transport, 4 runs (10 atoms, 8 bands): from 3 s (70 irreducible k-points) to 10 s (1,120 irreducible k-points) on 4 vCPUs (AMD EPYC), summing to 22 s.", "Together these used 26 vCPU-minutes."]}}